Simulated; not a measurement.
{"formula": "MgPd2", "space_group": "I4/mmm", "property": "optical response and colour of a metal", "method": {"name": "r²SCAN", "program": "dft", "known_error": "In our tests on 21 metals, its reflectance near 633 nm missed the measured one by 4 percentage points in the median, but by 19 to 28 in copper, TiN and AuAl₂, and in an earlier test by 38 in VN."}, "notes": ["The spectrum is that of independent particles, without local fields or spin–orbit coupling. The free electrons' damping isn't calculated, but taken as 0.1 eV. The transitions between bands are smeared by 0.1 eV, and their lifetimes, which would smooth peaks and dips, are left out.", "A reflectance is a flat surface's at normal incidence, and the colour is that of its mirror reflection in daylight. They and ε are means over polarisations. The film is free-standing and has that mean ε, and the sunlight is AM1.5G. The sphere is far smaller than the wavelength, and a value for a range is a mean over photon energy.", "The lowest plasmon is taken as the first energy at which ε₁ rises through zero with an ε₂ under 2, or under 5 if that zero is sharp."], "caution": "The crystal's structure or ground state is in some doubt; see the notes after the results.", "values": {"unscreened_plasma_energy_of_free_electrons_eV": 6.7, "polarisation_of_plasmon_and_onset": "none, as they are those of the mean ε", "lowest_plasmon_eV": null, "interband_onset_eV": null, "reflectance_percent": {"450 nm": 49, "550 nm": 54, "633 nm": 59, "650 nm": 59}, "permittivity_at_633_nm": {"ε1": -6.5, "ε2": 13}, "interband_ε2": {"0.5 eV": 11, "0.75 eV": 8.3, "1 eV": 15, "1.25 eV": 15, "1.5 eV": 14, "2 eV": 12, "3 eV": 9.1, "5 eV": 5.5}, "plasmonic_quality_−ε1/ε2_at_633_nm": 0.49, "colour_CIELAB": {"L*": 79, "a*": 2, "b*": 5, "C*": 6}, "sunlight_absorbed_by_an_opaque_piece_percent": 35, "daylight_through_a_10_nm_film_percent": 35, "width_of_hyperbolic_range_eV": 0.0, "absorption_of_a_small_sphere_in_water_um2_per_um3": {"400 to 700 nm": 24, "700 to 1350 nm": 6.8}, "mean_interband_ε2_from_800_to_2500_nm": 12}, "structure": {"cell": {"a": 2.991, "c": 10.255}, "sites": [["Mg", "2a", 0, 0, 0], ["Pd", "4e", 0, 0, 0.3398]], "relaxed_in": "r²SCAN", "starting_structure": "a calculated one from the Alexandria database"}, "ground_state": {"method": "r²SCAN", "program": "dft", "energy_above_hull_meV_per_atom": 60, "magnetic_order": "none"}, "notes_on_the_results": {"notes": ["The mean ε₁ first rises through zero at 6.63 eV, but with an ε₂ of 2.5 that is too damped to count as a plasmon. With such a loss a zero counts only if its width is under a fifth of its energy, and this one's width is 2.81 eV. The mean ε has no plasmon up to 24 eV.", "Up to 8 eV, the mean ε₂ of the transitions between bands has a local peak of 16 at 1.2 eV. It is already over 1 at 0.3 eV, the lowest energy that is looked at, so no onset is given.", "At 633 nm, by axis, ε is −8.5 + 13i across c and −2.6 + 13i along c. Depending on the polarisation, it reflects 63% across c and 51% along c, a contrast of 12 points.", "The absorption of a small sphere of it in water has no strong, clear peak between 0.5 and 5 eV, but rises to 87 μm² per μm³ by 5 eV. The sphere's plasmon needs ε₁ near −3.5 and a small ε₂.", "From 6.50 eV to 7.26 eV, ε₁ is negative for one polarisation and positive for another. But to count as hyperbolic it has to be larger in size than ε₂ in both, and no such range is 0.05 eV wide. Within that stretch it comes nearest at 6.72 eV, where ε is 0.44 + 2.7i across c and −0.56 + 2.4i along c.", "The remaining notes are on the crystal's structure and ground state.", "The crystal lies 60 meV per atom above another structure of this formula, one from the Materials Project in space group Pnma."]}, "run_times": {"this_property": ["r²SCAN single point with independent-particle optics (3 atoms, 1,200 k-points, 300-point k-mesh for the optics, 49 bands, k·p interpolation between the k-points): 43 s on 4 vCPUs (Intel Xeon)."]}}